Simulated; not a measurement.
{"fragment": "Rh(acac)(cod)", "formula": "RhC13H19O2", "covered_by": "NH*, 14 in the cell, or 7.9 a nm²", "abbreviations": {"acac": "acetylacetonate, C5H7O2", "cod": "1,5-cyclooctadiene, C8H12"}, "face": "Rh(211)", "about": "Part of a network of reactions for the thermal atomic layer deposition of Rh on itself. The slab was cut from the crystal at rev-vdW-DF2's lattice (a = 3.811 Å), and is 8.4 Å thick, with its lowest 50% of atoms held. It has (111) terraces three atoms wide, between (100) steps. In rev-vdW-DF2's tests of this slab with Cl, CO and an adatom, a finer k-mesh than the energies' moved an energy of adsorption by up to 0.02 eV (1.3%), a wider cell (where the site was the same) by 0.006 eV (0.4%), and more held layers by 0.03 eV (1.7%), where the percentages are of those energies' mean size. The clean slab has no moment in rev-vdW-DF2, but r²SCAN+rVV10 has a magnetic state that is 2 meV an atom lower, which isn't used.", "method": "Plane-wave PAW DFT in our DFT code. rev-vdW-DF2 made the structures and vibrations, from starts that learned potentials proposed, and r²SCAN+rVV10, optB88-vdW and RPBE are single points on those structures. optB88-vdW is close kin to rev-vdW-DF2, so their agreement shows little. RPBE has no dispersion, so it binds large fragments too weakly, to the slab and to each other. A star marks what is adsorbed. Energies are electronic, with no zero-point energy unless they say so. PET-MAD ran with D3 dispersion. The slab is Rh120, with its lowest 60 atoms held, in a cell of 1.78 nm² by 30 Å, with a dipole correction. Its k-mesh is 2×2 shifted for structures and 2×2 shifted for energies, which are extrapolated from a Gaussian smearing of 0.2 eV. Each energy had a search for lower electronic states. rev-vdW-DF2's also tested for a magnet, and the other methods have spin only where it found one. In a bond or a structure the slab's atoms are marked (s) and the layer's (l), and z is from the slab's highest atom under the layer alone. Atoms count as bonded within 1.22 times the sum of their covalent radii plus 0.1 Å, and hollows of different stacking aren't told apart. Wavenumbers are with the slab held still, so by the reduced mass the stretch of a bond to one of its atoms is too low, by up to about half where that atom is much the lighter. The layer is held still too, so the stretch of a heavy atom's bond to one of its light atoms can be several times too low. The layer's copies are spectators, and whatever the equation names is added to them. Every structure has that same count, which stay whole on the slab but are arranged anew, and its energy is taken against the layer alone, as its own search arranged it, which needn't be the lowest way. What is added can squeeze the spectators into the rest of a small cell, which can cost more than on a wide face at this coverage. Only a metal atom that is added, bare or in a complex, may bond to spectators, and not if one of its ligands is their like. Any other bond to one counts as another species, and so as another step. Whether such a layer would form, or last at a process's temperature, isn't tested here.", "the_layer_alone_in_rev-vdW-DF2": {"copies_by_their_bonds": {"N to 3 Rh": 10, "N to 4 Rh": 4}}, "known_errors": ["Against 9 binding energies of H, O and small molecules on Ru, Rh and Ir, derived from measurements, the mean absolute error was 0.33 eV (29% of the mean size) in rev-vdW-DF2, 0.49 (43%) in r²SCAN+rVV10, 0.33 (29%) in optB88-vdW and 0.29 (25%) in RPBE. In rev-vdW-DF2, all of them were too strong. RPBE's error is mostly that of NH₃ and two alkanes, which it binds too weakly or not at all. In rev-vdW-DF2, 7 differences between them of over 0.2 eV (0.61 on average) were 25% off, and 100% had the right sign. So rev-vdW-DF2 missed our pass mark (0.2 eV and 25%, with differences under 50% off and 85% right in sign). Trends between faces are barely tested. No measured case had a halogen, a precursor or a large ligand, or was on Mo or a compound.", "In all 26 whole reactions that were checked against tabulated enthalpies (of metal halides, carbonyls and RuO₄), all four methods put the way from the gaseous precursor to the film too far uphill, by a mean 1.6 to 1.9 eV a molecule (47% to 57% of the mean size). Their spread doesn't show this error, and how it's shared among the steps is unknown.", "That check is of clean faces. Among spectators only two values were checked, water's binding among O on Ru and CO's barrier to burning among O on Rh (with 0.44 of a layer, against the measured 0.5), and the mean absolute error was 0.18 eV (20% of the mean size) in rev-vdW-DF2, 0.33 (37%) in r²SCAN+rVV10, 0.18 (21%) in optB88-vdW and 0.27 (30%) in RPBE. These are too few for a pass.", "A lower arrangement may exist. A fragment that is no step's reactant has seldom had such a start.", "Of 161 random states and tops on covered faces, a search twice as long from another seed found one lower by over 0.1 eV for 29 (18%), by 1.12 eV at most, and only a higher one for 25. It found one for 1 of the 2 that had none.", "In 14 random cases with no spin in the narrower cells, VASP's r²SCAN+rVV10 gave the saddles' heights over their two ends within 0.008 eV of this program's on average (1.0% of their mean size), and 0.04 eV at worst."], "search": "The learned potential PET-MAD relaxed 56 starts, and then 72 changes to the lowest. The starts brought the free molecule down onto the layer or into a hole in it, or took its poses from the clean face, so a lower form may lie behind a barrier. One more had DFT's state on the clean face, held while the spectators settled. Some were set aside, as two spectators came within bonding distance (8 starts). Another learned potential relaxed the lowest again. DFT relaxed 5 of the proposed structures.", "reaction": "Rh(acac)(cod)(g) → Rh(acac)(cod)*", "its_energy_eV": {"covered": {"rev-vdW-DF2": -1.34, "r²SCAN+rVV10": -1.63, "optB88-vdW": -1.64, "RPBE": 0.47, "range": "2.11 eV, 166% of their mean size (0.30 eV without RPBE)", "signs": "differ, but only by RPBE's"}, "clean": {"rev-vdW-DF2": -3.51, "r²SCAN+rVV10": -4.26, "optB88-vdW": -3.45, "RPBE": -0.16}}, "rise_from_the_clean_face_eV": {"rev-vdW-DF2": 2.17, "r²SCAN+rVV10": 2.63, "optB88-vdW": 1.82, "RPBE": 0.62, "range": "2.01 eV, 111% of their mean size (0.81 eV without RPBE)", "signs": "agree"}, "in_rev-vdW-DF2": {"bonded": "it lies clear of the slab", "bonded_on_the_clean_face": "Rh to 5 Rh; C to 1 Rh (×4); O to 1 Rh (×2); H to 1 Rh", "bonds_to_the_slab_Å": "none, and the nearest contact is 2.77 Å", "own_bonds_Å": {"C2–C6": 1.5, "Rh1–O7": 2.06, "C6–O7": 1.29, "C6–C8": 1.4, "C8–C10": 1.41, "C10–C11": 1.51, "Rh1–O15": 2.06, "C10–O15": 1.29, "Rh1–C16": 2.1, "Rh1–C18": 2.13, "C16–C18": 1.41, "C18–C20": 1.52, "C20–C23": 1.54, "Rh1–C26": 2.12, "C23–C26": 1.51, "Rh1–C28": 2.12, "C26–C28": 1.41, "C28–C30": 1.52, "C16–C33": 1.51, "C30–C33": 1.54}, "bader_charge_e": -0.05, "bader_charges_e": {"Rh1": 0.66, "C2": -0.0, "C6": 0.73, "O7": -1.11, "C8": -0.08, "C10": 0.74, "C11": -0.01, "O15": -1.11, "C16": -0.07, "C18": -0.08, "C20": 0.05, "C23": 0.04, "C26": -0.07, "C28": -0.08, "C30": 0.05, "C33": 0.06}, "work_function_eV": {"the_layer_alone": 3.48, "with_it": 3.39}, "wavenumbers_cm-1": "21 31 38 50 55 64 82 88 109 123 131 156 162 174 183 185 206 254 275 280 282 346 383 387 412 430 466 478 506 538 570 609 647 672 679 686 768 789 809 819 831 857 869 881 912 924 952 962 975 984 993 998 1003 1006 1014 1059 1069 1137 1157 1168 1185 1201 1209 1224 1254 1280 1287 1315 1318 1333 1336 1350 1352 1382 1399 1411 1414 1419 1422 1431 1435 1461 1465 1473 1504 1523 2861 2884 2891 2897 2899 2930 2949 2958 2966 2978 2987 2991 3008 3017 3025 3031 3033 3045 3072", "to_the_nearest_spectators_Å": ["H21–H(l) 2.06", "O7–H(l) 2.15", "C8–H(l) 2.37"], "structure_Å": "Rh1 0.00 0.00 4.00; C2 -3.74 1.84 2.78; H3 -3.58 2.73 3.40; H4 -4.78 1.49 2.87; H5 -3.59 2.12 1.72; C6 -2.74 0.77 3.14; O7 -1.58 1.21 3.48; C8 -3.12 -0.58 3.05; H9 -4.16 -0.77 2.78; C10 -2.30 -1.71 3.22; C11 -2.91 -3.07 3.00; H12 -2.18 -3.85 3.21; H13 -3.29 -3.17 1.96; H14 -3.79 -3.21 3.66; O15 -1.06 -1.70 3.53; C16 1.22 -1.20 5.23; H17 0.65 -2.11 5.42; C18 1.83 -1.08 3.96; H19 1.68 -1.91 3.26; C20 3.04 -0.20 3.68; H21 3.68 -0.70 2.93; H22 3.65 -0.11 4.58; C23 2.62 1.18 3.15; H24 3.41 1.94 3.33; H25 2.49 1.12 2.05; C26 1.30 1.65 3.72; H27 0.76 2.37 3.08; C28 0.92 1.58 5.08; H29 0.10 2.24 5.39; C30 1.83 1.08 6.18; H31 1.64 1.65 7.10; H32 2.88 1.28 5.92; C33 1.62 -0.42 6.46; H34 0.81 -0.54 7.20; H35 2.52 -0.86 6.93; H(l) 4.07 -0.78 0.91; H(l) -1.12 2.37 1.72; H(l) -3.29 -0.78 0.69"}, "notes": ["Rh(acac)(cod)* is bound differently on the clean face (Rh to 5 Rh; C to 1 Rh (×4); O to 1 Rh (×2); H to 1 Rh), so the two faces' values are of unlike states."], "run_times": ["a search for a fragment's layers with the learned potential PET-MAD (200 atoms): 6,459 s on 16 vCPUs (Intel Xeon).", "anneals by molecular dynamics, and relaxations with a learned potential, and not DFT (148 atoms): 104 s on one shared H100.", "relaxations with a learned potential, and not DFT, 2 runs (148 to 183 atoms): 1 to 2 s each on one shared H100.", "rev-vdW-DF2 relaxation of a slab in our DFT code, 9 runs (148 to 183 atoms): 178 to 1,719 s each on 16 vCPUs (AMD EPYC, Intel Xeon).", "rev-vdW-DF2 single point on a slab in our DFT code, with a search for lower electronic states, 7 runs (148 to 183 atoms): 95 to 2,606 s each on 16 vCPUs (AMD EPYC, Intel Xeon).", "a search for a fragment's poses with the learned potential PET-MAD (155 atoms): 2,779 s on 16 vCPUs (AMD EPYC).", "a search for a fragment's poses among spectators with the learned potential PET-MAD (183 atoms): 4,771 s on 16 vCPUs (Intel Xeon).", "a search for spectators' places around a held fragment with the learned potential PET-MAD (183 atoms): 256 s on 16 vCPUs (Intel Xeon).", "r²SCAN+rVV10 single point on a slab in our DFT code, with a search for lower electronic states, 4 runs (148 to 183 atoms): 464 to 1,414 s each on 16 vCPUs (AMD EPYC, Intel Xeon).", "optB88-vdW single point on a slab in our DFT code, with a search for lower electronic states, 4 runs (148 to 183 atoms): 134 to 252 s each on 16 vCPUs (AMD EPYC, Intel Xeon).", "RPBE single point on a slab in our DFT code, with a search for lower electronic states, 4 runs (148 to 183 atoms): 143 to 284 s each on 16 vCPUs (AMD EPYC, Intel Xeon).", "rev-vdW-DF2 force constants of an adsorbate by finite differences in our DFT code, 6 runs (183 atoms): 2,275 to 5,057 s each on 16 vCPUs (AMD EPYC, Intel Xeon).", "rev-vdW-DF2 relaxation with a molecule's height held in our DFT code, with the learned potential PET-MAD choosing the steps, 2 runs (183 atoms): 1,144 to 1,387 s each on 16 vCPUs (AMD EPYC, Intel Xeon)."]}